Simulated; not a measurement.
{"formula": "Hf3TaV8", "space_group": "P3m1", "property": "a calculation that gave no result", "of": {"calculation": "magnetocrystalline anisotropy", "settings": {"functional": "r2SCAN", "self-consistent": false}}, "method": {"name": "magnetocrystalline anisotropy, for the crystal as relaxed in r²SCAN", "program": "dft"}, "notes": ["The remaining notes are on the crystal's structure and ground state.", "r²SCAN can give a metal moments that are too large, or that the real one lacks, and can choose the wrong order."], "caution": "The crystal's structure or ground state is in some doubt; see the notes after the results.", "structure": {"cell": {"a": 5.168, "c": 8.292}, "sites": [["Hf", "1a", 0, 0, 0], ["Hf", "1a", 0, 0, 0.3825], ["Hf", "1b", "1/3", "2/3", 0.5098], ["Ta", "1b", "1/3", "2/3", 0.8793], ["V", "1c", "2/3", "1/3", 0.4389], ["V", "1c", "2/3", "1/3", 0.9453], ["V", "3d", 0.4949, 0.5051, 0.1877], ["V", "3d", 0.8351, 0.1649, 0.6965]], "relaxed_in": "r²SCAN", "starting_structure": "a calculated one from the Alexandria database"}, "ground_state": {"method": "r²SCAN", "program": "dft", "energy_above_hull_meV_per_atom": 32, "magnetic_order": "ferromagnetic", "kind_of_order_is_decided_in_this_method": false}, "notes_on_the_results": {"notes": ["The anisotropy is not settled, since the spins' response to spin–orbit coupling comes out unstable. An unstable response may be the method's fault, or the calculated collinear order may be no minimum.", "The remaining notes are on the crystal's structure and ground state.", "The magnetic order is undecided, since the lowest states are too close to rank with confidence."]}, "run_times": {"this_calculation": ["r²SCAN single point with force-theorem magnetic anisotropy, stopped by an error, 3 runs (12 atoms, 243 k-points, spin-polarised): 86 s to 3.1 min each on 16 vCPUs (AMD EPYC), summing to 6.2 min."]}}